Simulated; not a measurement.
{"formula": "Mg2Ti2Pt3", "space_group": "R3m", "property": "orbital make-up of the electronic states", "method": {"name": "r²SCAN, with Löwdin's projections of the states", "program": "our DFT code", "known_error": "In our tests on 61 crystals, our DFT code and VASP agreed within 0.05 eV on a centre and 1 point on a share nine times in ten, but another choice of orbitals often changes a share by 10 to 60% of itself, and typically moves a centre by 0.1 eV, or by 0.3 for an early metal's d and 0.7 for a metal's p."}, "notes": ["Our DFT code projects the states on free atoms' orbitals, made orthogonal by Löwdin's method, and our own script averages over energy, so counts and shares are approximate.", "A shell's centre is the mean energy of the middle 80% of its filled states, over all its element's atoms, and its marks are the means around their 10% and 90% points. Its count includes its share of the bonds, so a formally empty shell has one too.", "Energies are from the Fermi level, and states are counted down to −12 eV, or −17 for Ti 3d. A shell may have gaps between its marks, so its centre is a mean and needn't be a level. Weight in a distant band can pull a mark far out, and the centre too.", "Densities of states are of both spins, and are converged to about 5%, except beside narrow peaks and in dips. Those at the Fermi level are averaged over about 0.1 eV, so beside a steep edge they take in its tail.", "The rest of the states lies in shells that aren't named, such as most elements' outer s, or in no orbital, as between the atoms. Most metals' empty p shells aren't projected on, so their neighbours' counts and shares take in part of that weight.", "These states are calculated without spin–orbit coupling, which would split Pt 5d."], "caution": "The crystal's structure or ground state is in some doubt; see the notes after the results.", "values": {"filled_shells": {"Ti 3d": {"electrons_per_atom": 2.9, "centre_eV": -2.43, "lower_mark_eV": -5.3, "upper_mark_eV": -0.5}, "Pt 5d": {"electrons_per_atom": 9.1, "centre_eV": -4.22, "lower_mark_eV": -5.6, "upper_mark_eV": -2.8}}, "states_at_the_fermi_level_per_eV_per_atom": 0.029, "mean_states_per_eV_per_atom_in_ranges_from_the_fermi_level": {"−1.5 to 0 eV": 0.44, "−0.3 to 0 eV": 0.06, "0 to 0.3 eV": 0.42, "0 to 1.5 eV": 1.23}, "shares_at_the_fermi_level_percent": {"Ti 3d": 50, "Pt 5d": 21, "the rest": 30}, "states_at_the_fermi_level_per_eV_per_atom_of_its_element": {"Ti 3d": 0.051, "Pt 5d": 0.014}}, "structure": {"cell": {"a": 4.388, "c": 21.272}, "sites": [["Mg", "3a", 0, 0, 0], ["Mg", "3a", 0, 0, 0.4902], ["Ti", "3a", 0, 0, 0.2401], ["Ti", "3a", 0, 0, 0.747], ["Pt", "3a", 0, 0, 0.3671], ["Pt", "3a", 0, 0, 0.6191], ["Pt", "3a", 0, 0, 0.8701]], "relaxed_in": "r²SCAN", "starting_structure": "a calculated one from the Open Quantum Materials Database"}, "ground_state": {"method": "r²SCAN", "program": "our DFT code", "energy_above_hull_meV_per_atom": 36, "magnetic_order": "none"}, "notes_on_the_results": {"notes": ["Within 1.5 eV of the Fermi level the density of states, per eV and atom and averaged over about 0.1 eV, is highest (2.36) at +1.20 eV. It stays above half of that from +0.88 to +1.43 eV. Within 1.5 eV of the Fermi level it is lowest (0.022) at −0.05 eV.", "The remaining notes are on the crystal's structure and ground state.", "The ground state's bands, in r²SCAN, touch or overlap only slightly, and that functional can close a real gap.", "Spin–orbit coupling takes the ground state's density of states at the Fermi level from 0.03 to 0.12 per eV per atom."]}, "run_times": {"this_property": ["Our DFT code, r²SCAN single point with density of states (7 atoms, 8×8×8 k-mesh, 18×18×18 k-mesh for the density of states): 35 s on 16 vCPUs (AMD EPYC)."]}}